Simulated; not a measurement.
{"formula": "Ni3MoO4(TeO3)2", "space_group": "P2_12_12_1", "property": "relaxed structure and formation energy", "method": {"name": "r²SCAN+U (U = 2.4 eV on Ni and 2.7 eV on Mo)", "program": "dft", "known_error": "On oxides and halides with a U in our tests, it missed measured formation enthalpies by 0.03 eV per atom and volumes by 1% on average. Its competing phases and elements may have used any of our builds. Put on one zero, their energies agreed within 0.13 meV per atom in nine of ten, but about one magnetic run in fifty ended in another state."}, "notes": ["A learned potential took the relaxation's first steps, and DFT finished it. No distortion of lower symmetry was looked for, except any that an order of spins or orbitals brings, so the crystal may be unstable against one.", "The values with spin–orbit coupling rest on a further run, with no atom moved and the spins started along c. All the others leave it out.", "The hull is built from a list of measured and predicted phases of these elements, in the same method. Most of those were relaxed by a learned potential and then loosely by DFT, which in a few left the potential's cell as it was.", "The energies of the metals with a U, and of O₂, F₂ and Cl₂, each have a shift that is fitted to measured formation enthalpies.", "A label such as Ni1 counts that element's sites, in the structure's order.", "The formation energy is relative to Ni's fitted energy, Mo's fitted energy, trigonal Te and O₂'s fitted energy.", "Our list of phases has no other structure of this formula, so none was compared.", "In our tests on oxides of divalent Mn or Ni, the gap in r²SCAN with a U was mostly too narrow, by up to 1.8 eV.", "r²SCAN+U can choose the wrong magnetic order, or give one to a crystal that really has none."], "structure": {"cell": {"a": 4.963, "b": 10.204, "c": 17.629}, "sites": [["Ni", "4a", 0.2003, 0.2182, 0.0669], ["Ni", "4a", 0.2475, 0.0382, 0.2299], ["Ni", "4a", 0.2479, 0.3903, 0.2158], ["Mo", "4a", 0.2041, 0.5139, 0.8975], ["Te", "4a", 0.1918, 0.7216, 0.1839], ["Te", "4a", 0.1935, 0.0323, 0.9183], ["O", "4a", 0.0422, 0.2129, 0.2307], ["O", "4a", 0.0682, 0.6503, 0.6175], ["O", "4a", 0.0717, 0.1442, 0.7154], ["O", "4a", 0.0732, 0.5774, 0.4556], ["O", "4a", 0.0789, 0.4203, 0.7079], ["O", "4a", 0.0772, 0.4421, 0.3183], ["O", "4a", 0.0803, 0.9793, 0.3319], ["O", "4a", 0.0841, 0.9154, 0.6279], ["O", "4a", 0.0991, 0.8415, 0.4712], ["O", "4a", 0.1096, 0.6489, 0.9487]], "relaxed_in": "r²SCAN+U (U = 2.4 eV on Ni and 2.7 eV on Mo)", "before_relaxation": {"source": "a measured one from the Crystallography Open Database", "space_group": "P2_12_12_1", "cell": {"a": 4.947, "b": 10.178, "c": 17.558}, "sites": [["Ni", "4a", 0.2027, 0.218, 0.0665], ["Ni", "4a", 0.248, 0.0367, 0.2283], ["Ni", "4a", 0.2486, 0.3891, 0.2169], ["Mo", "4a", 0.2042, 0.5179, 0.8999], ["Te", "4a", 0.1913, 0.7192, 0.1845], ["Te", "4a", 0.1948, 0.033, 0.9169], ["O", "4a", 0.0452, 0.2115, 0.231], ["O", "4a", 0.0691, 0.6506, 0.6185], ["O", "4a", 0.0734, 0.1459, 0.7141], ["O", "4a", 0.0738, 0.576, 0.4564], ["O", "4a", 0.0786, 0.4214, 0.7085], ["O", "4a", 0.0789, 0.44, 0.32], ["O", "4a", 0.0795, 0.9776, 0.3305], ["O", "4a", 0.0807, 0.9168, 0.6266], ["O", "4a", 0.0988, 0.8414, 0.4704], ["O", "4a", 0.1136, 0.6508, 0.95]]}}, "values": {"formation_energy_eV_per_atom": -1.425, "energy_above_hull_meV_per_atom": 0, "band_gap_eV": 3.12, "gap_is_direct": false, "least_direct_gap_eV": 3.15, "density_g_per_cm3": 5.11, "volume_Å3_per_atom": 13.95, "magnetic_order": "antiferromagnetic", "kind_of_order_is_decided_in_this_method": true, "net_moment_μB_per_formula_unit": 0.0, "formation_energy_with_spin_orbit_eV_per_atom": -1.418, "band_gap_with_spin_orbit_eV": 3.11, "dimensions_of_bonding": 3, "is_polar": false, "nearest_neighbours_Å": {"Mo–O": 1.71, "Te–O": 1.88, "Ni–O": 1.98}, "neighbours": {"Ni1": "5 O at 1.98 to 2.06 Å [NiO₅ square pyramid]", "Ni2 and Ni3": "6 O at 2.00 to 2.12 Å [NiO₆ octahedron, angles 81 to 103°]", "Mo": "4 O at 1.71 to 1.82 Å [MoO₄ tetrahedron, angles 102 to 115°]", "Te1 and Te2": "3 O at 1.88 to 1.90 Å [TeO₃ trigonal pyramid]", "O1, O2, O3, O5, O7 and O9": "1 Te at 1.88 to 1.90 Å and 2 Ni at 1.98 to 2.12 Å", "O4": "1 Mo at 1.77 Å and 1 Ni at 2.02 Å (Mo–O–Ni 133°)", "O6 and O8": "1 Mo at 1.80 to 1.82 Å and 2 Ni at 2.04 to 2.07 Å", "O10": "1 Mo at 1.71 Å"}, "shortest_distances_of_other_pairs_Å": {"Ni–Ni": 3.04, "Ni–Mo": 3.23}, "lowest_mixture_of_other_formulas": [{"formula": "Ni3Mo2O8(TeO3)", "space_group": "C2/m", "share_of_atoms": 0.531, "formation_energy_eV_per_atom": -1.598, "structure_is_from": "the Materials Project"}, {"formula": "Ni2Te3O8", "space_group": "C2/c", "share_of_atoms": 0.406, "formation_energy_eV_per_atom": -1.225, "structure_is_from": "the Materials Project"}, {"formula": "NiO", "space_group": "Fm-3m", "share_of_atoms": 0.062, "formation_energy_eV_per_atom": -1.234, "structure_is_from": "the Materials Project"}], "energy_above_that_mixture_meV_per_atom": -2}, "measured": ["Measured at an unlisted temperature: a = 4.947 Å, b = 10.178 Å and c = 17.558 Å (Zhang et al., Inorganic Chemistry, 2009; COD 4303896). The relaxed volume is 1.0% larger. In the measured cell, the relaxed fractional coordinates put every atom within 0.06 Å of its measured place.", "Measured: volume 13.81 Å³/atom (293 K, diffraction)."], "notes_on_the_results": {"notes": ["Through its 5 O, Ni1 shares corners with 4 Ni (Ni–O–Ni 105 to 116°), 2 Mo and 3 Te. Through its 6 O, Ni2 shares edges with 2 Ni, and corners with 2 Ni (Ni–O–Ni 114 to 121°), 2 Mo and 4 Te. Through its 6 O, Ni3 shares edges with 2 Ni, and corners with 2 Ni (Ni–O–Ni 105 to 121°), 1 Mo and 5 Te. Through its 4 O, Mo shares corners with 5 Ni. Through its 3 O, each Te shares corners with 6 Ni.", "The relaxed crystal is itself among the listed phases, one from the Materials Project, and the Materials Project or the COD lists a sample in its space group.", "Occupations of the d shells' natural orbitals, out of 1 for each spin, with U = 2.7 eV on Mo and 2.4 eV on Ni: Ni1, majority 1.00 × 3, 0.99 × 2 and minority 1.00 × 2, 0.99, 0.15, 0.10; Ni2, majority 1.00 × 3, 0.99 × 2 and minority 1.00, 0.99 × 2, 0.14, 0.13; Ni3, majority 1.00 × 3, 0.99 × 2 and minority 1.00 × 2, 0.99, 0.14, 0.13; Mo, majority 0.42, 0.41 × 2, 0.39, 0.38 and minority 0.42, 0.41, 0.40, 0.37, 0.36.", "The band gap is indirect, from a point near k = (0.02, 0.22, 0.08) to a point near k = (0.43, 0, 0). The least direct gap lies at a point near k = (0.43, 0, 0). Here k is in the reciprocal axes of the conventional cell."]}, "run_times": {"relaxation_and_ground_state": ["The learned potential PET-OMat, first guess at the structure, which DFT may not use (64 atoms): 13 s on 4 vCPUs (AMD EPYC).", "r²SCAN+U single point, 2 runs (64 atoms, 12 k-points): 48 s (light settings) and 4.8 min (spin-polarised) on 4 vCPUs.", "r²SCAN+U single point, 62 runs (spin-polarised): from 26 s (64 atoms, 12 k-points, light settings) to 2.6 min (64 atoms, 48 k-points) on 16 vCPUs (AMD EPYC), summing to 42 min.", "r²SCAN+U single point (64 atoms, 48 k-points, spin-polarised): 7 s on one H100 GPU.", "r²SCAN+U relaxation (64 atoms, 12 k-points, spin-polarised, 6 steps): 8.5 min on 4 vCPUs (Intel Xeon Platinum 8124M).", "r²SCAN+U single point with band energies, 2 runs (64 atoms, spin-polarised): 57 s (8 k-points, bands at 14 k-points) and 2.8 min (48 k-points, bands at 34 k-points) on 16 vCPUs.", "r²SCAN+U single point with band energies, 2 runs (64 atoms, 48 k-points, spin-polarised): 8 s (bands at 9 k-points) and 11 s (bands at 27 k-points) on one H100 GPU.", "r²SCAN+U+SOC single point with band energies (64 atoms, 8 k-points, bands at 14 k-points): 10 s on one H100 GPU.", "Together these used 13 vCPU-hours and 36 s of an H100."]}}